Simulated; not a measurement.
{"formula": "Li2MoO3(TeO3)", "space_group": "P2_1/c", "property": "electric field gradients and quadrupole couplings", "method": {"name": "r²SCAN", "program": "dft", "known_error": "In our tests on 74 crystals, 83 quadrupole couplings of various elements lay typically 10% from the measured ones, and within 25% four times in five, though small ones can be far off."}, "notes": ["The gradients are for atoms at rest. Vzz is the tensor's principal value of largest size. A coupling is the size of eQVzz/h, for the isotope's tabulated quadrupole moment Q (Stone, IAEA, INDC(NDS)-0833, 2021). A site's number counts its element's sites in the structure's order.", "Spin–orbit coupling is left out, which can move the gradients at and beside Te. In our tests it moved some heavy elements' by next to nothing, and Bi's in Bi₂Se₃ by over half.", "The remaining notes are on the crystal's structure and ground state.", "In a wide-gap oxide of Ti, V, Nb, Ta, Mo or W, the gap in r²SCAN is typically 0 to 15% below the measured edge of absorption, by our tests."], "caution": "Some of these results are doubtful; see the notes after them.", "structure": {"cell": {"a": 5.378, "b": 13.071, "c": 8.437, "beta": 124.49}, "sites": [["Li", "4e", 0.0335, 0.0685, 0.2348], ["Li", "4e", 0.2606, 0.1458, 0.0169], ["Mo", "4e", 0.4736, 0.0892, 0.7545], ["Te", "4e", 0.1845, 0.7081, 0.9351], ["O", "4e", 0.1661, 0.055, 0.7675], ["O", "4e", 0.1943, 0.691, 0.71], ["O", "4e", 0.2179, 0.2495, 0.6908], ["O", "4e", 0.3025, 0.0209, 0.1627], ["O", "4e", 0.3107, 0.091, 0.5078], ["O", "4e", 0.3329, 0.6553, 0.4652]], "relaxed_in": "r²SCAN", "starting_structure": "a measured one from the Crystallography Open Database"}, "values": {"sites": {"Li1": {"Vzz_1e21_V_per_m2": -0.078, "asymmetry": 0.31, "Vzz_axis": "at 36° to its shortest bond (to O)", "isotope": "7Li", "quadrupole_coupling_size_MHz": 0.075, "highest_NQR_line_MHz": 0.038}, "Li2": {"Vzz_1e21_V_per_m2": -0.078, "asymmetry": 0.51, "Vzz_axis": "at 72° to its shortest bond (to O)", "isotope": "7Li", "quadrupole_coupling_size_MHz": 0.075, "highest_NQR_line_MHz": 0.039}, "Mo": {"Vzz_1e21_V_per_m2": 9.57, "asymmetry": 0.65, "isotope": "95Mo", "quadrupole_coupling_size_MHz": 5.09, "highest_NQR_line_MHz": 1.43}, "Te": {"Vzz_1e21_V_per_m2": -49.6, "asymmetry": 0.33}, "O1": {"Vzz_1e21_V_per_m2": -1.98, "asymmetry": 0.76, "isotope": "17O", "quadrupole_coupling_size_MHz": 1.23, "highest_NQR_line_MHz": 0.337}, "O2": {"Vzz_1e21_V_per_m2": 9.81, "asymmetry": 0.48, "isotope": "17O", "quadrupole_coupling_size_MHz": 6.07, "highest_NQR_line_MHz": 1.75}, "O3": {"Vzz_1e21_V_per_m2": 10.8, "asymmetry": 0.31, "isotope": "17O", "quadrupole_coupling_size_MHz": 6.7, "highest_NQR_line_MHz": 1.97}, "O4": {"Vzz_1e21_V_per_m2": -1.8, "asymmetry": 0.66, "isotope": "17O", "quadrupole_coupling_size_MHz": 1.11, "highest_NQR_line_MHz": 0.312}, "O5": {"Vzz_1e21_V_per_m2": 2.33, "asymmetry": 0.89, "isotope": "17O", "quadrupole_coupling_size_MHz": 1.44, "highest_NQR_line_MHz": 0.388}, "O6": {"Vzz_1e21_V_per_m2": 9.17, "asymmetry": 0.48, "isotope": "17O", "quadrupole_coupling_size_MHz": 5.68, "highest_NQR_line_MHz": 1.63}}}, "ground_state": {"method": "r²SCAN", "program": "dft", "energy_above_hull_meV_per_atom": 10, "magnetic_order": "none"}, "notes_on_the_results": {"notes": ["Where the asymmetry is near 1, Vzz's sign and axis say little."]}, "run_times": {"this_property": ["r²SCAN single point with electric field gradients (40 atoms, 80 k-points): 17 s on 16 vCPUs (AMD EPYC)."]}}